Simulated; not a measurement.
{"formula": "NbPdBi", "space_group": "I4/mmm", "property": "optical response and colour of a metal", "method": {"name": "r²SCAN", "program": "dft", "known_error": "In our tests on 21 metals, its reflectance near 633 nm missed the measured one by 4 percentage points in the median, but by 19 to 28 in copper, TiN and AuAl₂, and in an earlier test by 38 in VN."}, "notes": ["The spectrum is that of independent particles, without local fields or spin–orbit coupling. The free electrons' damping isn't calculated, but taken as 0.1 eV. The transitions between bands are smeared by 0.1 eV, and their lifetimes, which would smooth peaks and dips, are left out.", "A reflectance is a flat surface's at normal incidence, and the colour is that of its mirror reflection in daylight. They and ε are means over polarisations. The film is free-standing and has that mean ε, and the sunlight is AM1.5G. The sphere is far smaller than the wavelength, and a value for a range is a mean over photon energy. The dip is the lowest clear local minimum from 390 to 750 nm, and its place is only rough.", "The lowest plasmon is taken as the first energy at which ε₁ rises through zero with an ε₂ under 2, or under 5 if that zero is sharp. The strongest peak of energy loss can lie far higher. Over 8 eV ε₁ often grazes zero, so the plasmon can be many eV wide, and another zero could have counted. Its energy hasn't been tested against measurement."], "structure": {"cell": {"a": 4.105, "c": 14.495}, "sites": [["Nb", "4c", 0, 0.5, 0], ["Pd", "4e", 0, 0, 0.1357], ["Bi", "4e", 0, 0, 0.339]], "relaxed_in": "r²SCAN", "starting_structure": "a calculated one from the Alexandria database"}, "values": {"unscreened_plasma_energy_of_free_electrons_eV": 5.23, "least_unscreened_plasma_energy_over_polarisations_eV": 2.59, "polarisation_of_plasmon_and_onset": "across c", "lowest_plasmon_eV": 13.55, "interband_onset_eV": null, "reflectance_percent": {"450 nm": 48, "550 nm": 49, "633 nm": 53, "650 nm": 55}, "permittivity_at_633_nm": {"ε1": -2.1, "ε2": 15}, "dip_in_reflectance": {"wavelength_nm": 420, "reflectance_percent": 47}, "interband_ε2": {"0.5 eV": 74, "0.75 eV": 35, "1 eV": 29, "1.25 eV": 23, "1.5 eV": 17, "2 eV": 15, "3 eV": 15, "5 eV": 9.6}, "plasmonic_quality_−ε1/ε2_at_633_nm": 0.13, "colour_CIELAB": {"L*": 76, "a*": 0, "b*": 1, "C*": 1}, "sunlight_absorbed_by_an_opaque_piece_percent": 39, "daylight_through_a_10_nm_film_percent": 28, "width_of_hyperbolic_range_eV": 0.0, "absorption_of_a_small_sphere_in_water_um2_per_um3": {"400 to 700 nm": 15, "700 to 1350 nm": 5.6}, "mean_interband_ε2_from_800_to_2500_nm": 32}, "ground_state": {"method": "r²SCAN", "program": "dft", "energy_above_hull_meV_per_atom": 33, "magnetic_order": "none"}, "notes_on_the_results": {"notes": ["The free electrons' plasma energy is 5.23 eV (6.1 across c and 2.6 along c). The plasmon is given for light polarised across c, where the crystal conducts best. That polarisation's ε₁ first rises through zero at 2.90 eV, but with an ε₂ of 14 that is too damped to count as a plasmon. The lowest zero that is sharp, or has little loss, is the plasmon at 13.55 eV.", "For light polarised across c, the ε₂ of the transitions between bands is already over 1 at 0.3 eV, the lowest energy that is looked at, so no onset is given. A clear window, in which it stays under 1 just above the plasmon, is looked for only where the plasmon lies under 5 eV.", "At 633 nm, by axis, ε is −6.0 + 17i across c and 5.9 + 13i along c. Depending on the polarisation, it reflects 59% across c and 41% along c, a contrast of 18 points.", "The absorption of a small sphere of it in water has no strong, clear peak between 0.5 and 5 eV, but rises to 55 μm² per μm³ by 5 eV. The sphere's plasmon needs ε₁ near −3.5 and a small ε₂.", "From 1.55 eV to 2.90 eV, ε₁ is negative for one polarisation and positive for another, and that is the widest of several such stretches. But to count as hyperbolic it has to be larger in size than ε₂ in both, and no such range is 0.05 eV wide. Within that stretch it comes nearest at 1.92 eV, where ε is −7.0 + 17i across c and 5.4 + 13i along c."]}, "run_times": {"this_property": ["r²SCAN single point with independent-particle optics (6 atoms, 512 k-points, 104 bands, k·p interpolation between the k-points): 81 s on 4 vCPUs (AMD EPYC)."]}}